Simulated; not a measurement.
{"formula": "Na4HF3", "space_group": "Pm-3m", "property": "refractive index and optical absorption", "method": {"name": "r²SCAN by independent particles, moved to HSE06's gap, without excitons, local fields, phonons or spin–orbit coupling", "program": "dft", "known_error": "In our tests on 54 crystals with direct gaps over 1.2 eV, it missed the refractive index measured below the gap by 3% on average, while Abbe numbers were about a quarter too high, and absorption near the edge was often only half the measured."}, "notes": ["The onsets rest on HSE06's gap, which is too narrow in such halides, and leave out excitons, which lower a real edge and so take back part of that error. In our tests on five, that gap lay from 1.5 eV under the measured edge of absorption to 0.3 above it.", "The remaining notes are on the crystal's structure and ground state.", "The gap in r²SCAN is typically 20 to 30% too narrow, by our tests."], "values": {"refractive_index_at_long_wavelengths": 1.4, "electronic_permittivity": 1.96, "refractive_index_at_589_nm": 1.41, "abbe_number": 49, "onset_of_direct_absorption_at_1_per_μm_eV": 6.98, "onset_above_band_gap_eV": 0.19, "onset_of_direct_absorption_at_10_per_μm_eV": 7.04, "direct_absorption_at_589_nm_per_μm": 0, "efficiency_of_an_ideal_solar_cell_0.5_μm_thick_by_direct_absorption_percent": 0.0}, "structure": {"cell": {"a": 4.631}, "sites": [["Na", "1a", 0, 0, 0], ["Na", "3c", 0, 0.5, 0.5], ["H", "1b", 0.5, 0.5, 0.5], ["F", "3d", 0.5, 0, 0]], "relaxed_in": "r²SCAN", "starting_structure": "a calculated one from the Alexandria database"}, "ground_state": {"method": "r²SCAN", "program": "dft", "energy_above_hull_meV_per_atom": 5, "magnetic_order": "none"}, "notes_on_the_results": {"notes": ["Every transition is moved up by 0.79 eV, which makes the least direct gap 6.98 eV, as in HSE06. The band gap in HSE06 is 6.80 eV, and without phonons nothing is absorbed between the two.", "The transition across r²SCAN's least direct gap, at X, is allowed: its Kane energy 2|p|²/m is 2.85 eV, as a mean over polarisations.", "Up to 14 eV, the mean ε₂, smoothed by 0.1 eV, has 5 peaks, of which the lowest in energy and the most prominent are 2.7 at 7.6 eV, 3.5 at 10.0 eV, 1.1 at 11.3 eV and 0.99 at 13.0 eV."]}, "run_times": {"this_property": ["HSE06 single point with band energies (8 atoms, 54 k-points, bands at 2 k-points): 5 s on 16 vCPUs (Intel Xeon).", "r²SCAN single point with independent-particle optics (8 atoms, 256 k-points, 54 bands, k·p interpolation between the k-points): 15 s on 4 vCPUs (Intel Xeon).", "r²SCAN single point with independent-particle optics (8 atoms, 256 k-points, 1 k-point for the optics, 17 empty bands): 6 s on 4 vCPUs (Intel Xeon).", "Together these used 2.7 vCPU-minutes."]}}